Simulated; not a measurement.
{"formula": "CaCuF6", "space_group": "P-1", "property": "magnetic ground state among collinear orders", "method": {"name": "r²SCAN", "program": "dft", "known_error": "On insulators without a U in our tests, it told rightly whether a magnet has a net moment or is an antiferromagnet in 124 of 135, missed measured ordered moments by 0.4 μB on average, and gave an order to 9 of 22 that really have none. Its competing phases and elements may have used one too. Put on one zero, their energies agreed within 0.13 meV per atom in nine of ten, but about one magnetic run in fifty ended in another state."}, "notes": ["The moments are spins alone, and a site's is that within a sphere whose radius is about 0.4 of its atom's shortest bond.", "A label such as F3 counts that element's sites, in the structure's order."], "caution": "Some of these results are doubtful; see the notes after them.", "values": {"magnetic_order": "antiferromagnetic", "kind_of_order_is_decided_in_this_method": true, "net_moment_μB_per_formula_unit": 0.0, "site_moments_μB": {"Cu": [0.56, -0.56], "F3": [0.17, -0.17], "F1": [0.07, -0.07]}, "list_of_orders_from_another_structure_or_filling": [{"order": "the ground state's order (spins opposed in all of the Cu–Cu pairs at 4.41 Å, all at 5.04 Å and all at 5.30 Å)", "energy_meV_per_magnetic_atom": -5.6}, {"order": "spins opposed in all of the Cu–Cu pairs at 4.41 Å, none at 5.04 Å and none at 5.30 Å", "energy_meV_per_magnetic_atom": -5.1}, {"order": "spins opposed in none of the Cu–Cu pairs at 4.41 Å, all at 5.04 Å and none at 5.30 Å", "energy_meV_per_magnetic_atom": -4.6}, {"order": "spins opposed in none of the Cu–Cu pairs at 4.41 Å, all at 5.04 Å and all at 5.30 Å", "energy_meV_per_magnetic_atom": -0.5}, {"order": "parallel spins", "energy_meV_per_magnetic_atom": 0}]}, "structure": {"cell": {"a": 4.408, "b": 5.043, "c": 5.298, "alpha": 96.17, "beta": 113.47, "gamma": 105.85}, "sites": [["Ca", "1a", 0, 0, 0], ["Cu", "1g", 0, 0.5, 0.5], ["F", "2i", 0.1262, 0.6838, 0.2642], ["F", "2i", 0.2224, 0.2672, 0.4718], ["F", "2i", 0.3914, 0.7631, 0.83]], "relaxed_in": "r²SCAN", "starting_structure": "a calculated one from the Alexandria database"}, "ground_state": {"method": "r²SCAN", "program": "dft", "energy_above_hull_meV_per_atom": 60}, "notes_on_the_results": {"notes": ["By their coarse meshes of k-points, the list's energies can be several meV off.", "The runs in the list of orders had another structure, spin state or filling of the orbitals than the ground state, so their energies don't measure the coupling of its spins.", "The crystal's relaxation began in space group R-3 with 8 atoms in the primitive cell, and didn't keep that symmetry.", "Spins are opposed in all of the Cu–Cu pairs at 4.41 Å and in all at 5.04 Å. The spins form alternating (−1 1 1) layers, 3.3 Å apart.", "This is the lowest state found from 13 collinear starts. The list's distances and energies, per Cu, are from rougher runs with fewer k-points, on one structure close to the final one. With the two compared states relaxed and with the full k-points, this state lies 5.6 meV per Cu below parallel spins.", "The starting structure's symmetry leaves electrons in a partly filled degenerate level, so strains that split it were tried too, and led to this state.", "Parallel spins gain 112 meV per Cu on leaving the crystal's symmetry, under which the electrons share a degenerate level's orbitals equally. That comes from filling some of those orbitals rather than others, together with the distortion, and mostly from the filling if the atoms hardly move. The comparison of the orders allows for it.", "Without a U, the gap in r²SCAN of a compound with moments on an open d shell can be several times too narrow."]}}